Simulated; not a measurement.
{"formula": "Ho2Cu2O5", "space_group": "Pna2_1", "property": "band gap", "method": {"name": "HSE06, without phonons or spin–orbit coupling", "program": "our DFT code", "known_error": "In our tests on nine magnetic oxides of copper, HSE06's gap was always wider than the measured one, by 1.4 eV on average."}, "notes": ["HSE06's band edges were sought on its k-mesh, at points where the ground state's bands lie at or near their edges, and where its own levels pointed to a narrower gap. So a place that symmetry doesn't fix is usually taken from those bands, and is only rough.", "Real 4f levels can lie within the gap, and absorb light below it.", "Excitations within a partly filled d shell can absorb light far below this gap.", "Coordinates of k are in the reciprocal axes of the conventional cell.", "The remaining notes are on the crystal's structure and ground state.", "Ho is calculated as trivalent, with its 4f electrons held in the core, so their moment and levels are left out. Its PAW file is pslibrary's, regenerated with an added f projector that was set by agreement with VASP.", "r²SCAN can choose the wrong magnetic order, or give one to a crystal that really has none."], "values": {"band_gap_eV": 3.62, "gap_type": "indirect", "valence_top_at": "zone-boundary point k = (0, 0, 0.5)", "conduction_bottom_at": "zone-boundary point k = (0.5, 0, 0)", "least_direct_gap_eV": 3.65, "least_direct_gap_at": "near k = (0.33, 0, 0.5)", "sizes_of_the_largest_moments_within_atomic_spheres_μB": {"Cu": 0.71, "O": 0.14}}, "structure": {"cell": {"a": 10.765, "b": 3.472, "c": 12.404}, "sites": [["Ho", "4a", 0.043, 0.2193, 0], ["Ho", "4a", 0.2073, 0.218, 0.3286], ["Cu", "4a", 0.0114, 0.3419, 0.7166], ["Cu", "4a", 0.2379, 0.1537, 0.6127], ["O", "4a", 0.0721, 0.2785, 0.5666], ["O", "4a", 0.0755, 0.7244, 0.3555], ["O", "4a", 0.1248, 0.3392, 0.1644], ["O", "4a", 0.1749, 0.7221, 0.974], ["O", "4a", 0.1771, 0.2152, 0.7632]], "relaxed_in": "r²SCAN", "starting_structure": "a measured one from the Crystallography Open Database"}, "ground_state": {"method": "r²SCAN", "program": "our DFT code", "energy_above_hull_meV_per_atom": 31, "band_gap_eV": 1.46, "magnetic_order_without_4f_moments": "antiferromagnetic"}, "run_times": {"this_property": ["Our DFT code, HSE06 single point with band energies (36 atoms, 24 k-points, bands at 9 k-points, spin-polarised): 28 min on 32 vCPUs (AMD EPYC)."]}}